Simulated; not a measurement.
{"formula": "BaY2O4", "space_group": "Fd-3m", "property": "dielectric response", "method": {"name": "r²SCAN perturbation theory, at 0 K", "program": "dft", "known_error": "In our tests against measurements, in r²SCAN, electronic permittivities of main-group and closed-shell compounds were typically 4% too high (65 crystals), and static ones under 20 were 4% off (85, mostly measured at room temperature)."}, "notes": ["The indices and the reflectance, at normal incidence, hold well below the gap and above the vibrations, and the polarisability is by Clausius and Mossotti's relation.", "Tensors have x along a and y in the plane of a and b, and a Born tensor is that of the atom at its site's listed position, with a row for each direction of the field.", "The listed frequencies are harmonic, at Γ and transverse, with each degenerate set given once. Stability away from Γ wasn't calculated.", "The remaining notes are on the crystal's structure and ground state.", "The gap in r²SCAN is typically 20 to 30% too narrow, by our tests."], "caution": "The crystal's structure or ground state is in some doubt; see the notes after the results.", "values": {"static_permittivity": 14.8, "electronic_permittivity": 3.65, "ionic_permittivity": 11.2, "refractive_index": 1.91, "principal_refractive_indices": [1.911, 1.911, 1.911], "birefringence": 0.0, "reflectance_below_the_gap": 0.098, "electronic_polarisability_Å3_per_formula_unit": 13.8, "static_permittivity_tensor": [[14.8, 0, 0], [0, 14.8, 0], [0, 0, 14.8]], "electronic_permittivity_tensor": [[3.65, 0, 0], [0, 3.65, 0], [0, 0, 3.65]], "born_charges_e": [{"site": "Ba", "mean": 2.71}, {"site": "Y", "mean": 3.64, "tensor": [[3.64, 0.59, 0.59], [0.59, 3.64, 0.59], [0.59, 0.59, 3.64]]}, {"site": "O", "mean": -2.5, "tensor": [[-2.5, -0.07, -0.07], [-0.07, -2.5, -0.07], [-0.07, -0.07, -2.5]]}], "infrared_active_frequencies_cm-1": [113, 223, 287, 392], "permittivity_that_each_adds": [0.5, 6.32, 3.09, 1.25], "other_optical_frequencies_cm-1": [111, 111, 182, 257, 300, 317, 341, 375, 382, 496, 511, 565], "highest_polar_longitudinal_frequency_cm-1": 553}, "structure": {"origin_choice": 2, "cell": {"a": 9.956}, "sites": [["Ba", "8a", 0.125, 0.125, 0.125], ["Y", "16d", 0.5, 0.5, 0.5], ["O", "32e", 0.2706, 0.2706, 0.2706]], "relaxed_in": "r²SCAN", "starting_structure": "a calculated one from the Open Quantum Materials Database"}, "ground_state": {"method": "r²SCAN", "program": "dft", "energy_above_hull_meV_per_atom": 31, "magnetic_order": "none"}, "notes_on_the_results": {"notes": ["Of the 11.2 that the ions add to the mean permittivity, 6.32 comes from the vibration at 223 cm⁻¹ (kinetic energy 63% Y and 32% O), 3.09 from that at 287 cm⁻¹ (50% O and 46% Y) and 1.25 from that at 392 cm⁻¹ (92% O). The lowest vibration that adds 0.1 or more is at 113 cm⁻¹ (54% Ba and 37% Y), and adds 0.50. The polar vibrations' mean frequency, weighted by what each adds and taken over inverse squares, is 230 cm⁻¹.", "The lowest optical vibration's kinetic energy is 97% Ba, and the highest one's 100% O.", "The structure's symmetry forbids piezoelectricity.", "The remaining notes are on the crystal's structure and ground state.", "The crystal lies 31 meV per atom above another structure of this formula, one from the Materials Project in space group Pnma."]}, "run_times": {"this_property": ["r²SCAN DFPT Γ-point phonons, permittivity and Born charges with their ground state (14 atoms, 4×4×4 k-mesh, further k-points of its own for the field's response): 21 s on 16 vCPUs (AMD EPYC)."]}}